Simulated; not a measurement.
{"formula": "RbKPdH2", "space_group": "I4mm", "property": "relaxed structure and formation energy", "method": {"name": "r²SCAN", "program": "dft", "known_error": "On compounds other than oxides and halides in our tests, it missed measured formation enthalpies by 0.06 eV per atom and volumes by 1.6% on average. Its competing phases and elements may have used any of our builds. Put on one zero, their energies agreed within 0.13 meV per atom in nine of ten, but about one magnetic run in fifty ended in another state."}, "notes": ["A learned potential took the relaxation's first steps, and DFT finished it. No distortion of lower symmetry was looked for, except any that an order of spins or orbitals brings, so the crystal may be unstable against one.", "The hull is built from a list of measured and predicted phases of these elements, in the same method. Most of those were relaxed by a learned potential and then loosely by DFT, which in a few left the potential's cell as it was.", "In our tests the cohesive energies of 22 transition metals missed by 0.4 eV per atom on average, and a compound carries its elements' errors in proportion.", "The formation energy leaves out zero-point energy, which matters with so much hydrogen.", "A label such as H1 counts that element's sites, in the structure's order.", "The formation energy is relative to bcc Rb, bcc K, fcc Pd (ferromagnetic in r²SCAN, unlike the real metal; the moments lower that metal by about 10 meV per Pd atom) and H₂ molecules.", "Our list of phases has no other structure of this formula, so none was compared.", "The gap in r²SCAN is typically 20 to 30% too narrow, by our tests."], "structure": {"cell": {"a": 4.209, "c": 12.553}, "sites": [["Rb", "2a", 0, 0, 0], ["K", "2a", 0, 0, 0.2697], ["Pd", "2a", 0, 0, 0.6383], ["H", "2a", 0, 0, 0.5023], ["H", "2a", 0, 0, 0.7718]], "relaxed_in": "r²SCAN", "before_relaxation": {"source": "a calculated one from the Open Quantum Materials Database", "space_group": "I4mm", "cell": {"a": 4.185, "c": 12.624}, "sites": [["Rb", "2a", 0, 0, 0], ["K", "2a", 0, 0, 0.2719], ["Pd", "2a", 0, 0, 0.6396], ["H", "2a", 0, 0, 0.5031], ["H", "2a", 0, 0, 0.7739]]}}, "values": {"formation_energy_eV_per_atom": -0.296, "energy_above_hull_meV_per_atom": 6, "cohesive_energy_eV_per_atom": 2.37, "band_gap_eV": 1.27, "gap_is_direct": false, "least_direct_gap_eV": 1.52, "density_g_per_cm3": 3.48, "volume_Å3_per_atom": 22.24, "magnetic_order": "none", "dimensions_of_bonding": 3, "is_polar": true, "nearest_neighbours_Å": {"Pd–H": 1.68, "Rb–H": 2.86, "K–H": 2.92}, "neighbours": {"Rb": "5 H (1 at 2.86 and 4 at 2.98 Å) [RbH₅ square pyramid]", "K": "5 H (1 at 2.92 and 4 at 2.98 Å) [KH₅ square pyramid]", "Pd": "2 H at 1.68 and 1.71 Å (180° apart)", "H1": "1 Pd at 1.71 Å, 1 K at 2.92 Å and 4 Rb at 2.98 Å", "H2": "1 Pd at 1.68 Å, 1 Rb at 2.86 Å and 4 K at 2.98 Å"}, "shortest_distances_of_other_pairs_Å": {"Rb–K": 3.39, "K–Pd": 3.4, "Rb–Pd": 3.45}, "lowest_mixture_of_other_formulas": [{"formula": "K2PdH2", "space_group": "I4/mmm", "share_of_atoms": 0.5, "formation_energy_eV_per_atom": -0.314, "structure_is_by_analogy": true}, {"formula": "Rb2PdH2", "space_group": "I4/mmm", "share_of_atoms": 0.5, "formation_energy_eV_per_atom": -0.29, "structure_is_by_analogy": true}], "energy_above_that_mixture_meV_per_atom": 6}, "notes_on_the_results": {"notes": ["No moments survive from a start with parallel spins.", "The band gap is indirect, from the zone-boundary point k = (0.5, 0.5, 0.5) to a point near k = (0.5, 0, 0). The least direct gap lies at a point near k = (0.5, 0, 0). Here k is in the reciprocal axes of the conventional cell."]}, "run_times": {"relaxation_and_ground_state": ["The learned potential PET-MAD, first guess at the structure, which DFT may not use (5 atoms): 14 s on 4 vCPUs (AMD EPYC).", "r²SCAN single point, 2 runs (5 atoms): 7 s (400 k-points) and 8 s (100 k-points, spin-polarised) on 4 vCPUs.", "r²SCAN relaxation (5 atoms, 100 k-points, 5 steps): 9 s on 4 vCPUs (AMD EPYC).", "r²SCAN single point with band energies, 2 runs (5 atoms, 100 k-points): 5 s (bands at 12 k-points) and 7 s (bands at 61 k-points) on 4 vCPUs (AMD EPYC).", "Together these used 3.3 vCPU-minutes."]}}